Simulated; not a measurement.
{"formula": "Mn2FeSbO6", "space_group": "P2_1/c", "property": "lattice thermal conductivity", "of": {"temperature_K": 600}, "method": {"name": "the phonons' Boltzmann equation with three-phonon, four-phonon and isotope scattering but none by spins, and wave-like tunnelling between branches, on forces from r²SCAN+U", "program": "The DFT code, phono3py 4.13 and FourPhonon 1.3, with our own scripts for the force constants", "known_error": "In our test of r²SCAN near 300 K on 7 crystals with such strongly damped phonons, it was typically a factor of 1.4 from the measured value, and mostly too low. None of those was a metal or a magnet, or held hydrogen."}, "notes": ["The crystal is taken as perfectly ordered, and any mixing of its elements on one kind of site, as in a solid solution, would usually lower the conductivity, and greatly if their masses differ widely.", "The conductivity is a mean over directions, for the perfect lattice as it is at 0 K, whether or not that survives to this temperature.", "The force constants were fitted to the forces in 36 randomly displaced supercells, with Born charges found by perturbation theory with PBEsol+U, on the crystal as relaxed in that, with a U of 3.5 eV on Fe and 3.9 eV on Mn.", "The strongest bonds set the cubic forces' share, which says little of a loosely held atom.", "The carriers' medians are weighted by the heat that each mode carries, and that of the free path needn't be the product of the other two. These medians follow whichever modes still carry the heat, so more scattering can raise them.", "Branches are counted from the lowest at each wavevector.", "The phonons' mesh has 315 wavevectors, and a listed mode's share of the heat is that of all its equivalent wavevectors together. The modes nearest Γ also stand for the longer waves that the mesh misses, so their shares, and those of the lowest frequencies, depend on the mesh. The four-phonon rates are sampled at random, so the lifetime and share of a mode that is scattered mostly that way can be far off.", "Tunnelling between branches is in the conductivity, and is left out of the shares of the heat and of the medians.", "The grains' walls are taken to scatter every phonon. The values by axis within one grain have the bulk crystal's tunnelling.", "An element's sites are numbered in the order in which the structure lists them.", "The heat capacity and the diffusivity too are the vibrations' alone.", "Wavevectors q are in the reciprocal axes of the conventional cell.", "The values leave out spin–orbit coupling.", "The remaining notes are on the crystal's structure and ground state.", "A real form can lie above another if it is made at high pressure or temperature. DFT can also misrank two forms, as r²SCAN puts rutile above anatase, and hcp Co above bcc.", "In our tests on oxides, the gap in r²SCAN with a U missed measured ones by 0.5 eV on average, and was about as often too wide as too narrow.", "r²SCAN+U can choose the wrong magnetic order, or give one to a crystal that really has none."], "caution": "Some of these results are doubtful; see the notes after them.", "structure": {"cell": {"a": 5.24, "b": 5.396, "c": 9.255, "beta": 124.11}, "sites": [["Mn", "4e", 0.2337, 0.0491, 0.7464], ["Fe", "2a", 0, 0, 0], ["Sb", "2d", 0.5, 0, 0.5], ["O", "4e", 0.128, 0.19, 0.4398], ["O", "4e", 0.2478, 0.6946, 0.4322], ["O", "4e", 0.3766, 0.0581, 0.2552]], "relaxed_in": "r²SCAN+U (U = 1.7 eV on Mn and 2.5 eV on Fe)", "starting_structure": "a calculated one from the Materials Project"}, "values": {"conductivity_W_per_m_K": 2.0, "conductivity_by_axis_W_per_m_K": {"a": 1.9, "b": 2.1, "c": 2.0}, "isotopically_pure_conductivity_W_per_m_K": 2.0, "conductivity_in_100_nm_grains_W_per_m_K": 1.8, "conductivity_by_axis_within_one_100_nm_grain_W_per_m_K": {"a": 1.8, "b": 1.9, "c": 1.8}, "frequency_below_which_heat_is_carried_in_100_nm_grains_cm-1": {"50%": 77, "90%": 309}, "percent_of_heat_by_the_lowest_three_branches_in_100_nm_grains": 57, "lattice_thermal_diffusivity_mm2_per_s": 0.56, "isochoric_heat_capacity_MJ_per_m3_K": 3.57, "heat_carriers": {"median_free_path_nm": 5.6, "median_speed_km_per_s": 3.1, "median_lifetime_ps": 2.0, "percent_of_heat_capacity_that_carries_half_the_heat": 0.52}, "frequency_below_which_heat_is_carried_cm-1": {"50%": 66, "90%": 293}, "percent_of_heat_by_frequency_cm-1": {"0 to 50": 34, "50 to 100": 30, "100 to 150": 8, "150 to 200": 8, "200 to 250": 6, "250 to 300": 5, "300 to 350": 3, "350 to 400": 1, "400 to 450": 1, "over 450": 5}, "percent_of_heat_by_branch": {"1": 27, "2": 24, "3": 11, "4": 2, "5": 1, "6": 1, "7 to 60": 34}, "modes_that_carry_the_most_heat": [{"branch": 3, "at": "q = (0, 1/7, 0)", "equivalent_wavevectors": 2, "frequency_cm-1": 66, "speed_km_per_s": 7.1, "lifetime_ps": 4.8, "percent_of_heat": 5.5}, {"branch": 1, "at": "q = (0, 0, 1/5)", "equivalent_wavevectors": 2, "frequency_cm-1": 32, "speed_km_per_s": 3.6, "lifetime_ps": 20, "percent_of_heat": 5.2}, {"branch": 2, "at": "q = (1/9, 0, −1/5)", "equivalent_wavevectors": 2, "frequency_cm-1": 31, "speed_km_per_s": 3.6, "lifetime_ps": 12, "percent_of_heat": 2.8}, {"branch": 1, "at": "q = (0, 1/7, 0)", "equivalent_wavevectors": 2, "frequency_cm-1": 32, "speed_km_per_s": 3.5, "lifetime_ps": 9.3, "percent_of_heat": 2.5}, {"branch": 3, "at": "q = (0, 0, 1/5)", "equivalent_wavevectors": 2, "frequency_cm-1": 59, "speed_km_per_s": 6.5, "lifetime_ps": 3.1, "percent_of_heat": 2.5}, {"branch": 1, "at": "q = (1/9, 0, −1/5)", "equivalent_wavevectors": 2, "frequency_cm-1": 30, "speed_km_per_s": 3.6, "lifetime_ps": 10, "percent_of_heat": 2.5}, {"branch": 1, "at": "q = (1/9, 1/7, −1/5)", "equivalent_wavevectors": 4, "frequency_cm-1": 44, "speed_km_per_s": 3.4, "lifetime_ps": 6.0, "percent_of_heat": 2.5}, {"branch": 2, "at": "q = (0, 0, 1/5)", "equivalent_wavevectors": 2, "frequency_cm-1": 32, "speed_km_per_s": 3.6, "lifetime_ps": 9.7, "percent_of_heat": 2.5}], "heat_capacity_weighted_anharmonic_linewidth_percent_of_frequency": 7.7, "cubic_forces_at_classical_thermal_displacements_percent_of_harmonic": 21, "four_phonon_percent_of_heat_carrying_phonons_scattering": 30, "tunnelling_percent_of_conductivity": 45}, "ground_state": {"method": "r²SCAN+U", "program": "dft", "energy_above_hull_meV_per_atom": 40, "magnetic_order": "antiferromagnetic"}, "notes_on_the_results": {"notes": ["The forces are those of the antiferromagnetic state that was calculated, at 0 K. Its spins then have less symmetry than the crystal, so the fit averages the force constants over their domains, and misses the harmonic forces by 0.4%. Heat that the spins carry is left out, and so is their scattering of phonons. That scattering would lower the lattice's part, above all where the spins are disordered. In our test at 300 K, MnF₂, MnO and MnTe, and NiO and Fe₂O₃ with a U, came out at 0.7 to 1.4 times their measured conductivities, but Cr₂O₃ at 3.4 times.", "The conductivity would be 38% higher without four-phonon scattering, and unchanged in the relaxation-time approximation.", "Our own correction for the longest sound waves, which phono3py's mesh samples poorly, gives 10% of the conductivity.", "Tunnelling isn't calculated again for the mean values without four-phonon scattering, with one isotope of each element and in grains, but is held at 0.91 W/(m K).", "By the fitted force constants, the lowest optical mode at Γ is 44 cm⁻¹, with 59% of its kinetic energy on O (29% on O2 and 28% on O1), 21% on Mn and 18% on Sb; and the lowest mode of the waves that double the cell, at q = (1/2, 1/2, 1/2), is 73 cm⁻¹, with 52% of its kinetic energy on Mn, 25% on O (11% on O2 and 11% on O1) and 20% on Sb.", "At 600 K its phonons are strongly damped. Heat then also shifts their frequencies, which is left out, and can change the value by a third or more.", "A separate calculation of its harmonic spectrum, by frozen waves, found no imaginary mode at its own wavevectors.", "The remaining notes are on the crystal's structure and ground state.", "The crystal lies 40 meV per atom above another structure of this formula, one from the Materials Project in space group R3.", "In rougher runs, whose k-points may differ, another magnetic order has nearly the lowest one's energy, and a gap in r²SCAN+U that is about 0.3 eV narrower."]}, "run_times": {"this_property": ["Drawing of randomly displaced supercells: 4 s on 4 vCPUs (AMD EPYC).", "r²SCAN+U single point, 40 runs (spin-polarised): from 59 s (120 atoms, 6 k-points) to 6.0 min (200 atoms, 12 k-points) on 16 vCPUs (AMD EPYC), summing to 77 min.", "PBEsol+U single point, 2 runs (40 atoms, spin-polarised): 15 s (3×3×3 k-mesh) and 67 s (96 k-points) on 16 vCPUs (AMD EPYC).", "PBEsol+U relaxation (40 atoms, 3×3×3 k-mesh, spin-polarised, 5 steps): 26 s on 16 vCPUs (AMD EPYC).", "PBEsol+U single point with band energies, 2 runs (40 atoms, 96 k-points, spin-polarised): 47 s (bands at 14 k-points) and 98 s (bands at 68 k-points) on 16 vCPUs (AMD EPYC).", "PBEsol+U DFPT permittivity and Born charges with their ground state (40 atoms, 36 k-points, 96-point k-mesh for the field's response in a reduced basis, spin-polarised): 15 min on 32 vCPUs (AMD EPYC).", "phono3py and FourPhonon, phonon Boltzmann transport with three-phonon scattering and randomly sampled four-phonon processes, after a fit of force constants to given forces (20 atoms, 315 three-phonon q-points): 5.1 min on 16 vCPUs (Intel Xeon).", "Together these used 31 vCPU-hours."]}}